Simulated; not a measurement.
{"formula": "Y2ScN3", "space_group": "P-3m1", "property": "surface energy and band edges", "of": {"face": "(1 0 -1 1)", "termination": "half a plane of Sc, with N at 0.49 Å beneath it as cut"}, "method": {"name": "r²SCAN on a slab, with HSE06 for the band edges that are marked so", "program": "dft", "known_error": "In our tests on ten faces, ionisation energies were on average 0.4 eV off in HSE06 and 0.8 in r²SCAN, and up to 1.1 and 1.7 too low (MgO), and seven faces' affinities 0.3 and 0.4 eV off on average, and up to 0.9 and 1.2; the surface energy is untested."}, "notes": ["The cut leaves half of one plane on each side, and a face that ends in a whole plane can have very different values.", "The cut breaks 13.5 Y–N (2.41 to 2.42 Å) and 10.2 Sc–N (2.33 Å) bonds per nm², for the two new faces together.", "The slab is bare and stoichiometric. A learned potential (PET-OMat) chose its cut and starting positions, from which r²SCAN relaxed it, with its middle held. A reconstruction may have been missed."], "caution": "The crystal's structure or ground state is in some doubt; see the notes after the results.", "structure": {"cell": {"a": 3.373, "c": 8.256}, "sites": [["Y", "2d", "1/3", "2/3", 0.3266], ["Sc", "1a", 0, 0, 0], ["N", "1b", 0, 0, 0.5], ["N", "2d", "1/3", "2/3", 0.8458]], "relaxed_in": "r²SCAN", "starting_structure": "a calculated one from the Open Quantum Materials Database", "slab": {"atoms": 84, "thickness_A": 19.3, "surface_cell": {"a": 6.75, "b": 8.92, "gamma": 79.1}}}, "values": {"surface_energy_J_per_m2": 1.72, "ionisation_energy_eV": 2.82, "electron_affinity_eV": 2.36, "ionisation_energy_hse06_eV": 3.12, "electron_affinity_hse06_eV": 2.13, "gap_at_face_eV": 0.46, "tensile_surface_stress_averaged_over_directions_N_per_m": 0.1, "outer_atoms_move_out_from_slab_middle_A": {"Sc": -0.3}}, "ground_state": {"method": "r²SCAN", "program": "dft", "energy_above_hull_meV_per_atom": 51, "magnetic_order": "none"}, "notes_on_the_results": {"notes": ["The remaining notes are on the crystal's structure and ground state.", "In r²SCAN, a gap as narrow as this crystal's is often half the real one, or less."]}, "run_times": {"this_property": ["The learned potential PET-OMat, first guess at the structure, which DFT may not use (6 atoms): 9 s on 4 vCPUs (AMD EPYC).", "The learned potential PET-OMat, screening and relaxations of candidate slabs, 3 runs (at most 128 atoms): from 67 s (1 face) to 2.7 min (14 faces) on 16 vCPUs (AMD EPYC), summing to 5.1 min.", "r²SCAN relaxation in a fixed cell (30 atoms, 21 k-points, cell with vacuum, 4 steps): 39 s on 4 vCPUs (Intel Xeon 6975P-C).", "r²SCAN single point, 2 runs: 12 s (6 atoms, 405 k-points) and 45 s (30 atoms, 27 k-points, cell with vacuum) on 4 vCPUs (Intel Xeon).", "r²SCAN relaxation in a fixed cell, 5 runs (cell with vacuum): from 18 s (30 atoms, 21 k-points, 6 steps) to 61 s (84 atoms, 12 k-points, 4 steps) on 16 vCPUs (AMD EPYC), summing to 2.8 min.", "r²SCAN single point, 6 runs (cell with vacuum): from 15 s (30 atoms, 36 k-points) to 65 s (84 atoms, 20 k-points) on 16 vCPUs (AMD EPYC), summing to 3.1 min.", "r²SCAN single point, 4 runs: from 15 s (30 atoms, 10 k-points, cell with vacuum) to 24 s (12 atoms, 260 k-points) on 4 vCPUs (AMD EPYC), summing to 75 s.", "r²SCAN single point with band energies, 3 runs (cell with vacuum): from 32 s (42 atoms, 36 k-points, bands at 28 k-points) to 2.1 min (84 atoms, 20 k-points, bands at 20 k-points) on 16 vCPUs (AMD EPYC), summing to 3.2 min.", "r²SCAN single point with band energies (6 atoms, 243 k-points, bands at 1 k-point): 7 s on 4 vCPUs (AMD EPYC).", "HSE06 single point with band energies (6 atoms, 243 k-points, bands at 1 k-point): 21 s on 16 vCPUs (Intel Xeon).", "HSE06 single point, 3 runs (cell with vacuum): from 29 s (30 atoms, 10 k-points) to 2.0 min (60 atoms, 6 k-points) on 16 vCPUs (AMD EPYC), summing to 3.2 min.", "Together these used 4.9 vCPU-hours.", "These runs were for 3 cuts of its faces together."]}}